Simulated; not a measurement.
{"formula": "ZrCuSiP", "space_group": "P4/nmm", "property": "optical response and colour of a metal", "method": {"name": "r²SCAN", "program": "dft", "known_error": "In our tests on 21 metals, its reflectance near 633 nm missed the measured one by 4 percentage points in the median, but by 19 to 28 in copper, TiN and AuAl₂, and in an earlier test by 38 in VN."}, "notes": ["The spectrum is that of independent particles, without local fields or spin–orbit coupling. The free electrons' damping isn't calculated, but taken as 0.1 eV. The transitions between bands are smeared by 0.1 eV, and their lifetimes, which would smooth peaks and dips, are left out.", "A reflectance is a flat surface's at normal incidence, and the colour is that of its mirror reflection in daylight. They and ε are means over polarisations. The film is free-standing and has that mean ε, and the sunlight is AM1.5G. The sphere is far smaller than the wavelength, and a value for a range is a mean over photon energy.", "r²SCAN puts the filled d bands of Cu too high, so any transitions from them begin too low, in a true metal by some tenths of an eV.", "The lowest plasmon is taken as the first energy at which ε₁ rises through zero with an ε₂ under 2, or under 5 if that zero is sharp. The strongest peak of energy loss can lie far higher. Over 8 eV ε₁ often grazes zero, so the plasmon can be many eV wide, and another zero could have counted. Its energy hasn't been tested against measurement."], "structure": {"origin_choice": 2, "cell": {"a": 3.578, "c": 9.511}, "sites": [["Zr", "2c", 0.25, 0.25, 0.2714], ["Cu", "2a", 0.75, 0.25, 0], ["Si", "2b", 0.75, 0.25, 0.5], ["P", "2c", 0.25, 0.25, 0.831]], "relaxed_in": "r²SCAN", "starting_structure": "a calculated one from the Materials Project"}, "values": {"unscreened_plasma_energy_of_free_electrons_eV": 3.26, "least_unscreened_plasma_energy_over_polarisations_eV": 2.2, "polarisation_of_plasmon_and_onset": "across c", "lowest_plasmon_eV": 18.91, "interband_onset_eV": null, "reflectance_percent": {"450 nm": 45, "550 nm": 48, "633 nm": 49, "650 nm": 49}, "permittivity_at_633_nm": {"ε1": 8.4, "ε2": 20}, "interband_ε2": {"0.5 eV": 33, "0.75 eV": 33, "1 eV": 25, "1.25 eV": 20, "1.5 eV": 20, "2 eV": 20, "3 eV": 15, "5 eV": 14}, "colour_CIELAB": {"L*": 75, "a*": -1, "b*": 3, "C*": 4}, "sunlight_absorbed_by_an_opaque_piece_percent": 49, "daylight_through_a_10_nm_film_percent": 24, "width_of_hyperbolic_range_eV": 0.0, "absorption_of_a_small_sphere_in_water_um2_per_um3": {"400 to 700 nm": 12, "700 to 1350 nm": 4.9}, "mean_interband_ε2_from_800_to_2500_nm": 26}, "ground_state": {"method": "r²SCAN", "program": "dft", "energy_above_hull_meV_per_atom": 18, "magnetic_order": "none"}, "notes_on_the_results": {"notes": ["The free electrons' plasma energy is 3.26 eV (3.7 across c and 2.2 along c). The plasmon is given for light polarised across c, where the crystal conducts best. That polarisation's ε₁ first rises through zero at 1.15 eV, but with an ε₂ of 25 that is too damped to count as a plasmon. The lowest zero that is sharp, or has little loss, is the plasmon at 18.91 eV.", "Up to 8 eV, the mean ε₂ of the transitions between bands has a local peak of 35 at 0.6 eV. For light polarised across c, the ε₂ of the transitions between bands is already over 1 at 0.3 eV, the lowest energy that is looked at, so no onset is given. A clear window, in which it stays under 1 just above the plasmon, is looked for only where the plasmon lies under 5 eV.", "At 633 nm, depending on the polarisation, it reflects 48% across c and 51% along c, a contrast of 3 points.", "The absorption of a small sphere of it in water has no strong, clear peak between 0.5 and 5 eV, but rises to 39 μm² per μm³ by 5 eV. The sphere's plasmon needs ε₁ near −3.5 and a small ε₂.", "From 0.36 eV to 1.14 eV, ε₁ is negative for one polarisation and positive for another, and that is the widest of several such stretches. But to count as hyperbolic it has to be larger in size than ε₂ in both, and no such range is 0.05 eV wide. Within that stretch it comes nearest at 0.40 eV, where ε is −21 + 54i across c and 6.7 + 17i along c."]}, "run_times": {"this_property": ["r²SCAN single point with independent-particle optics (8 atoms, 486 k-points, 48 empty bands): 3.7 min on 4 vCPUs (AMD EPYC)."]}}